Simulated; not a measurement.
{"formula": "Ge3Ir2S3", "space_group": "R-3", "property": "point defect", "of": {"defect": "P on S's site", "site": ["S", "18f", 0.0508, 0.596, 0.0958]}, "method": {"name": "r²SCAN supercell at one k-point, searched from several starting structures in PBEsol, corrected for its size, and set against HSE06's band edges", "program": "VASP 6.6.1, with our DFT code for the band edges and the permittivity, and pydefect 0.10.1 for the correction", "known_error": "Twenty-four acceptors' levels were 0.26 eV from measured ones on average, and mostly too deep; formation energies were 0.5 eV off for Schottky and Frenkel pairs, nearly all in halides, and a like calculation of neutral oxygen vacancies was 0.8 eV off."}, "notes": ["Charges from +1 to −1 were calculated, in a supercell of 64 atoms whose images lie 11.8 Å apart. There, at one mean-value k-point, away from Γ, VASP relaxed nine defect structures with PBEsol, and then, with r²SCAN, the best at each charge that the defect held. A relaxation stops, often at its first step in the second functional, once it is predicted to gain under 4 meV more in the first or 8 meV in the second, and that gain is counted. One that runs out of steps may have up to 50 meV left. The size correction (after Kumagai and Oba) uses a static permittivity of 16.6 to 17.0 by axis. Of two sites it is on the one that is lowest at a charge of −1, by 0.00 eV in PBEsol. Its other charges were started only there, and on another site its levels may differ.", "This method can miss carriers that trap themselves on low-spin Co in its oxides, so it may miss one on Ir here, and a shallow level may in truth be deep.", "Only the nearest neighbours are listed, so longer bonds may be left out.", "The remaining notes are on the crystal's structure and ground state.", "The gap in r²SCAN is typically 20 to 30% too narrow, by our tests."], "structure": {"cell": {"a": 11.768, "c": 14.482}, "sites": [["Ge", "18f", 0.0168, 0.1781, 0.3399], ["Ge", "18f", 0.0588, 0.6, 0.6027], ["Ir", "6c", 0, 0, 0.2482], ["Ir", "18f", 0.0004, 0.4987, 0.7528], ["S", "18f", 0.0251, 0.1881, 0.8348], ["S", "18f", 0.0508, 0.596, 0.0958]], "relaxed_in": "r²SCAN", "starting_structure": "a calculated one from the Open Quantum Materials Database"}, "values": {"host_band_gap_eV": 1.59, "stable_charges": [0, -1], "transition_levels": [{"charges": "0/-1", "above_valence_band_eV": 0.01, "below_conduction_band_eV": 1.58, "kind": "shallow acceptor"}], "formation_energy_with_fermi_level_at_valence_band_top_eV": {"0": 0.55, "-1": 0.56}, "formation_energy_with_fermi_level_in_mid_gap_eV": -0.24, "growth_for_these_energies": {"favours_the_defect": "most", "chemical_potentials_from_elements_at_0_K_eV": {"P": -0.84, "S": -1.04}, "in_equilibrium_with": ["elemental Ge", "solid Ir₄Ge₅ from the Materials Project", "solid IrP₂ from the Materials Project"]}}, "ground_state": {"method": "r²SCAN", "program": "our DFT code", "energy_above_hull_meV_per_atom": 0, "magnetic_order": "none"}, "notes_on_the_results": {"notes": ["Aligned by the mean electrostatic potential, HSE06's valence-band top lies 0.20 eV below r²SCAN's, and its conduction-band bottom 0.20 eV above r²SCAN's, whose gap is 1.19 eV with the supercell's settings. These values leave out spin–orbit coupling, which hardly changes the ground state's gap. Unless it is said below, a deep level stays put while those edges move, so its depth changes by that edge's shift.", "The level (0/−1) is shallow: no deeper state of its hole was found by a search that began in PBEsol, and a hydrogen-like model with a calculated band mass of 0.22 free-electron masses binds it by roughly 0.01 eV.", "At a charge of −1, it has 2 Ge at 2.35 to 2.47 Å and 2 Ir at 2.38 to 2.41 Å, where S had 2 Ge at 2.37 to 2.57 Å and 2 Ir at 2.40 to 2.44 Å.", "With the Fermi level less than 1.04 eV below the conduction-band bottom its energy is below zero, so it would form until it had pushed the Fermi level back."]}, "run_times": {"this_property": ["Our DFT code, HSE06 single point with band energies (32 atoms, 32 k-points, bands at 1 k-point): 3.4 min on 32 vCPUs (AMD EPYC).", "Our DFT code, r²SCAN single point with band energies (32 atoms, 32 k-points, bands at 4 k-points): 11 s on 16 vCPUs (AMD EPYC).", "Our DFT code, r²SCAN DFPT Γ-point phonons, permittivity and Born charges with their ground state (32 atoms, 54 k-points, further k-points of its own for the field's response): 12 s on one H100 GPU.", "pydefect, finite-size charge corrections, 8 runs: 2 to 3 s each on 4 vCPUs (AMD EPYC), summing to 21 s.", "Its runs, timed or not, include those on the perfect crystal, and any on an element, but not those behind its hull of competing phases."]}}